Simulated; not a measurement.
{"formula": "V2FeGe", "space_group": "Ama2", "property": "altermagnetism and spin splitting", "method": {"name": "r²SCAN", "program": "dft", "known_error": "Its classing of a given order agreed with a second analysis for all 137 antiferromagnets in our tests, so it is as sure as the calculated order and structure."}, "notes": ["The remaining notes are on the crystal's structure and ground state.", "r²SCAN puts the magnetic metals Cr, Fe and Co too low in energy beside many of their compounds, so one that has been made can seem unstable, most of all where that element is among its competing phases.", "r²SCAN can give a metal moments that are too large, or that the real one lacks, and can choose the wrong order."], "structure": {"cell": {"a": 4.634, "b": 6.624, "c": 6.631}, "sites": [["V", "4a", 0, 0, 0], ["V", "4b", 0.25, 0.1194, 0.3711], ["Fe", "4b", 0.25, 0.3725, 0.1153], ["Ge", "4b", 0.25, 0.2452, 0.7449]], "relaxed_in": "r²SCAN", "starting_structure": "a calculated one from the Materials Project"}, "values": {"is_altermagnet": false, "largest_spin_moment_within_a_sphere_μB": 2.11, "best_other_order_less_best_altermagnet_meV_per_magnetic_atom": -146}, "ground_state": {"method": "r²SCAN", "program": "dft", "energy_above_hull_meV_per_atom": 70, "magnetic_order": "antiferromagnetic"}, "notes_on_the_results": {"notes": ["In the calculated order, spins are parallel out to 2.87 Å, and opposed in all of the Fe–Fe pairs at 4.36 Å and in none at 4.63 Å. The real crystal's pattern can be another.", "It isn't an altermagnet, since a translation takes one spin's atoms to the other's, which makes the two spins' bands the same at every k-point. Of the orders that were searched, the best altermagnet lies 146 meV per Fe higher. That compares the best order of each sort on the structure and k-points of the search's rougher runs, and so leaves out what each gains by relaxing."]}}